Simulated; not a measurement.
{"material": "amorphous W₆₂Zr₂₁N₁₇", "family": "amorphous metals", "design": {"base": "W", "second": "Zr", "second_percent": 21, "third": "N", "third_percent": 17, "fourth": null, "fourth_percent": 0}, "nominal_atomic_percent": {"N": 17.0, "W": 62.0, "Zr": 21.0}, "method": "One cell of this glass, which learned potentials quenched from the melt and DFT then relaxed. One cell's values scatter about the glass's. Where there is nitrogen, springs keep its atoms from pairing while a cell is hot, so a real melt might lose that nitrogen as gas. So fast a quench leaves more disorder than a real glass has, and the composition may really crystallise or unmix. VASP then calculated the cells in r²SCAN at one k-point, without spin. A cell counts as relaxed if no force is over 0.15 eV/Å. A learned potential proposes how the ions follow a strain, and directions in which it slides are pinned. That can leave one cell's modulus a fifth too high. The moduli are Voigt's averages, an upper bound. Neighbours are counted within the mean of their solid-angle shells (but within 0.4 Å of the sum of their covalent radii for a pair with N), and their means are over the atoms. The mean bond length averages each kind of bond's median. The formation energy is from the elements' crystals and molecules, whose runs had their own cutoff and k-meshes, with no correction.", "check_against_measurements": {"summary": "Against measurements on amorphous metals, this method's mean error, and its root-mean-square error in a change, were: density 3% high and 9% (31 cases); Young's modulus 9% low and 17% (58 cases, and 2 with no value). Over amorphous materials of all sorts, they were 1% high and 2% for 50 bond lengths, and 1% high and 13% for 53 coordination numbers. No formation energy or thermal conductivity was compared. Magnetisations were compared almost only for alloys rich in Fe, Co and Ni. The spins start parallel, so a dilute alloy can keep a moment here and really be no ferromagnet, as Co₄₅Y₅₅ did, with 0.12 T.", "properties": {"density": {"bar": "missed, with an error in a change of 9%, against a bar of 5.5% and 80% for predicting no change", "least_change_taken_as_resolved": "10%"}, "Young's modulus": {"bar": "missed, with an error in a change of 17% (20% among films), against a bar of 11% and 81% for predicting no change", "least_change_taken_as_resolved": "22%"}}}, "known_limit": "The mean bond length averages each kind of bond's median length, by their numbers. So it isn't a true mean, and can't show a tail of long bonds.", "atoms_in_the_cell": {"N": 18, "W": 63, "Zr": 21}, "density_g_per_cm3": 13.946, "youngs_modulus_gpa": null, "mean_coordination": 11.137, "mean_bond_length_angstrom": 2.83, "formation_energy_ev_per_atom": -0.089, "bulk_modulus_gpa": null, "shear_modulus_gpa": null, "failures": [], "structure_from_the_learned_potential": {"cubic_cell_side_angstrom": 11.788, "positions_angstrom": {"N": [[1.009, 5.47, 10.859], [1.858, 8.957, 4.173], [1.124, 10.943, 11.078], [4.873, 4.372, 6.975], [2.234, 11.494, 5.44], [4.431, 10.794, 3.698], [10.505, 0.768, 1.153], [3.293, 8.633, 10.916], [6.437, 10.605, 0.888], [0.232, 7.988, 8.579], [3.069, 9.384, 1.844], [11.062, 3.352, 1.565], [7.343, 4.746, 5.828], [4.418, 3.738, 9.616], [6.19, 0.737, 4.61], [9.018, 4.389, 8.713], [1.29, 5.938, 1.761], [1.506, 2.088, 0.185]], "W": [[0.253, 7.358, 10.476], [7.013, 3.671, 0.47], [6.315, 10.997, 10.611], [3.37, 2.102, 0.937], [11.586, 9.322, 4.278], [9.61, 8.644, 2.002], [10.503, 1.218, 6.945], [9.536, 7.451, 11.27], [11.66, 9.577, 11.766], [2.129, 0.765, 10.316], [6.54, 8.805, 5.666], [1.172, 5.178, 3.557], [10.415, 9.174, 9.293], [7.117, 8.658, 0.68], [4.558, 0.988, 3.207], [11.093, 7.929, 6.719], [2.961, 3.272, 3.523], [10.334, 6.79, 3.908], [1.453, 4.306, 7.493], [0.541, 2.204, 8.565], [9.48, 2.374, 9.017], [6.448, 1.099, 8.317], [2.602, 1.71, 5.466], [4.906, 1.849, 10.572], [7.789, 1.648, 10.762], [6.307, 10.239, 7.882], [8.477, 6.623, 5.869], [8.974, 6.452, 8.613], [10.955, 10.482, 6.944], [9.148, 2.386, 1.441], [8.717, 11.446, 8.832], [9.686, 2.015, 4.446], [5.738, 5.998, 5.913], [6.053, 6.003, 1.631], [0.407, 3.008, 5.333], [2.748, 6.719, 10.636], [0.154, 0.148, 4.961], [8.613, 9.05, 7.297], [6.545, 7.279, 8.061], [6.208, 0.872, 0.975], [7.25, 7.569, 3.344], [1.925, 9.609, 6.203], [4.767, 4.8, 11.282], [4.912, 8.721, 9.743], [8.669, 5.991, 1.414], [4.413, 5.781, 3.656], [11.461, 5.52, 5.966], [1.846, 6.897, 7.851], [4.195, 5.697, 8.5], [7.778, 8.901, 9.845], [1.622, 7.125, 5.136], [7.336, 1.708, 3.216], [11.363, 11.678, 9.452], [3.085, 5.162, 1.473], [5.27, 3.479, 2.315], [3.158, 4.82, 5.774], [6.751, 6.42, 10.739], [8.93, 4.497, 10.836], [9.038, 9.192, 4.701], [4.123, 8.428, 7.152], [10.479, 4.178, 3.352], [4.1, 11.365, 8.869], [1.701, 0.11, 7.49]], "Zr": [[1.378, 7.998, 2.123], [9.187, 3.855, 6.545], [9.21, 11.008, 11.76], [5.793, 2.881, 5.55], [7.659, 4.549, 3.656], [7.945, 0.027, 5.849], [4.117, 8.676, 4.071], [6.62, 4.036, 8.825], [1.844, 9.522, 9.377], [0.547, 1.876, 2.406], [4.296, 7.905, 0.949], [2.298, 10.93, 3.211], [6.578, 10.564, 3.123], [2.225, 3.741, 10.481], [3.555, 10.696, 0.089], [4.63, 11.44, 5.843], [9.951, 11.499, 2.913], [11.29, 4.853, 9.27], [3.811, 2.524, 7.931], [11.33, 5.313, 0.754], [11.214, 2.159, 11.397]]}}, "structure_relaxed_by_dft": {"cubic_cell_side_angstrom": 11.786, "positions_angstrom": {"N": [[1.151, 5.51, 11.023], [1.829, 8.938, 4.231], [1.225, 10.942, 11.106], [4.996, 4.407, 6.986], [2.116, 11.646, 5.452], [4.35, 10.78, 3.718], [10.142, 0.776, 0.976], [3.441, 8.688, 11.0], [5.826, 10.332, 0.772], [0.366, 7.973, 8.635], [2.922, 9.43, 1.869], [11.095, 3.275, 1.625], [7.359, 4.739, 5.702], [4.392, 3.72, 9.58], [6.049, 0.812, 4.596], [9.044, 4.346, 8.76], [1.227, 5.844, 2.027], [1.589, 2.065, 0.216]], "W": [[0.401, 7.366, 10.546], [7.026, 3.569, 0.408], [6.32, 10.952, 10.54], [3.463, 2.197, 0.86], [11.571, 9.319, 4.314], [9.615, 8.621, 1.964], [10.295, 1.139, 7.048], [9.634, 7.389, 11.243], [11.75, 9.514, 0.0], [2.152, 0.819, 10.283], [6.55, 8.803, 5.589], [1.217, 5.038, 3.85], [10.51, 9.13, 9.306], [7.195, 8.652, 0.602], [4.477, 0.975, 3.078], [11.129, 7.885, 6.811], [3.201, 3.396, 3.548], [10.405, 6.83, 3.875], [1.455, 4.412, 7.208], [0.519, 2.302, 8.494], [9.576, 2.363, 9.172], [6.504, 1.118, 8.234], [2.315, 1.957, 5.469], [4.874, 1.8, 10.465], [7.664, 1.542, 10.633], [6.292, 10.189, 7.846], [8.523, 6.578, 5.776], [9.03, 6.418, 8.577], [10.987, 10.454, 6.983], [9.145, 2.476, 1.492], [8.72, 11.383, 8.717], [9.536, 1.962, 4.35], [5.859, 6.068, 5.85], [6.085, 6.045, 1.462], [11.689, 2.91, 5.578], [2.909, 6.742, 10.757], [0.024, 0.152, 4.925], [8.649, 9.032, 7.264], [6.639, 7.249, 8.004], [6.11, 0.776, 0.944], [7.25, 7.542, 3.279], [1.92, 9.645, 6.242], [4.78, 4.707, 11.286], [4.936, 8.596, 9.677], [8.726, 6.0, 1.385], [4.56, 5.879, 3.509], [11.151, 5.466, 6.066], [2.032, 6.896, 8.01], [4.376, 5.69, 8.522], [7.854, 8.868, 9.813], [1.546, 7.124, 5.28], [7.229, 1.598, 3.138], [11.446, 11.666, 9.455], [3.026, 5.219, 1.487], [5.341, 3.528, 2.292], [3.389, 5.092, 5.758], [6.786, 6.402, 10.705], [8.996, 4.46, 10.912], [9.037, 9.165, 4.672], [4.138, 8.408, 7.158], [10.46, 4.144, 3.426], [4.136, 11.399, 8.839], [1.63, 0.158, 7.512]], "Zr": [[1.362, 7.915, 2.249], [8.961, 3.724, 6.643], [9.31, 10.934, 11.58], [5.827, 2.927, 5.522], [7.708, 4.527, 3.576], [7.823, 0.005, 5.719], [4.025, 8.675, 4.174], [6.704, 4.047, 8.969], [1.893, 9.559, 9.411], [0.835, 2.104, 2.575], [4.364, 8.115, 1.115], [2.213, 10.924, 3.281], [6.402, 10.452, 3.012], [2.248, 3.781, 10.415], [3.573, 10.732, 0.105], [4.485, 11.555, 5.818], [9.837, 11.455, 2.794], [11.308, 4.884, 9.259], [3.768, 2.616, 7.826], [11.42, 5.227, 0.765], [11.319, 2.089, 11.473]]}}, "notes_on_the_results": {"why_null": "Values of youngs_modulus_gpa, bulk_modulus_gpa and shear_modulus_gpa that aren't known to be sound are left out."}, "run_times": ["melt and quench on the learned potential PET-MAD-S 1.6 (with VASP's single points, to correct its pressure), 6 runs (98 to 105 atoms): 6,667 to 9,779 s each on 4 vCPUs (AMD EPYC).", "r²SCAN relaxation in VASP, 6 runs (98 to 105 atoms): 2,649 to 4,562 s each on 16 vCPUs (AMD EPYC, Intel Xeon).", "r²SCAN elastic constants in VASP, 6 runs (98 to 105 atoms): 1,259 to 4,164 s each on 16 vCPUs (AMD EPYC, Intel Xeon)."]}